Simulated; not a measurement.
{"formula": "C13H10N4O", "space_group": "P-1", "property": "electric field gradients and quadrupole couplings", "method": {"name": "r²SCAN+rVV10", "program": "dft", "known_error": "In our tests on 74 crystals, 83 quadrupole couplings of various elements lay typically 10% from the measured ones, and within 25% four times in five, though small ones can be far off."}, "notes": ["The gradients are for atoms at rest. Vzz is the tensor's principal value of largest size. A coupling is the size of eQVzz/h, for the isotope's tabulated quadrupole moment Q (Stone, IAEA, INDC(NDS)-0833, 2021). A site's number counts its element's sites in the structure's order.", "Our tests had no ²H, and no ¹⁴N in a molecule. Where water or a CH₃, NH₃ or NH₄ group turns, a measured coupling is an average, and can be far smaller.", "The remaining notes are on the crystal's structure and ground state.", "In a crystal of molecules, the gap in r²SCAN+rVV10 was typically 35 to 45% narrower than by G₀W₀ in our tests."], "caution": "Some of these results are doubtful; see the notes after them.", "structure": {"cell": {"a": 6.817, "b": 8.014, "c": 9.645, "alpha": 86.42, "beta": 78.78, "gamma": 90.27}, "sites": [["C", "2i", 0.0513, 0.3404, 0.2118], ["C", "2i", 0.0555, 0.2742, 0.3553], ["C", "2i", 0.0983, 0.7011, 0.5303], ["C", "2i", 0.1303, 0.5569, 0.8026], ["C", "2i", 0.1464, 0.1583, 0.5501], ["C", "2i", 0.1595, 0.7836, 0.2717], ["C", "2i", 0.2083, 0.1852, 0.4059], ["C", "2i", 0.2217, 0.9198, 0.0562], ["C", "2i", 0.263, 0.092, 0.6445], ["C", "2i", 0.2895, 0.6194, 0.5423], ["C", "2i", 0.317, 0.6172, 0.6962], ["C", "2i", 0.3791, 0.8137, 0.0138], ["C", "2i", 0.4127, 0.6895, 0.1124], ["H", "2i", 0.094, 0.4265, 0.7871], ["H", "2i", 0.1519, 0.558, 0.9117], ["H", "2i", 0.1851, 0.02, 0.985], ["H", "2i", 0.288, 0.4923, 0.5061], ["H", "2i", 0.3483, 0.1452, 0.3455], ["H", "2i", 0.352, 0.7446, 0.7188], ["H", "2i", 0.4144, 0.6844, 0.4709], ["H", "2i", 0.4451, 0.5403, 0.7083], ["H", "2i", 0.473, 0.8277, 0.9098], ["H", "2i", 0.4672, 0.3983, 0.9138], ["O", "2i", 0.1869, 0.3184, 0.1114], ["N", "2i", 0.0432, 0.7711, 0.4106], ["N", "2i", 0.1106, 0.9063, 0.1868], ["N", "2i", 0.301, 0.6713, 0.2427], ["N", "2i", 0.3792, 0.0421, 0.7096]], "relaxed_in": "r²SCAN+rVV10", "starting_structure": "a measured one from the Crystallography Open Database"}, "values": {"sites": {"C1": {"Vzz_1e21_V_per_m2": 4.84, "asymmetry": 0.17}, "C2": {"Vzz_1e21_V_per_m2": 1.29, "asymmetry": 0.36}, "C3": {"Vzz_1e21_V_per_m2": -3.23, "asymmetry": 0.26}, "C4": {"Vzz_1e21_V_per_m2": -0.66, "asymmetry": 0.21}, "C5": {"Vzz_1e21_V_per_m2": 2.59, "asymmetry": 0.09}, "C6": {"Vzz_1e21_V_per_m2": -1.9, "asymmetry": 0.34}, "C7": {"Vzz_1e21_V_per_m2": 2.75, "asymmetry": 0.33}, "C8": {"Vzz_1e21_V_per_m2": 3.99, "asymmetry": 0.6}, "C9": {"Vzz_1e21_V_per_m2": -3.35, "asymmetry": 0.07}, "C10": {"Vzz_1e21_V_per_m2": 1.15, "asymmetry": 0.34}, "C11": {"Vzz_1e21_V_per_m2": -1.03, "asymmetry": 0.98}, "C12": {"Vzz_1e21_V_per_m2": 3.08, "asymmetry": 0.05}, "C13": {"Vzz_1e21_V_per_m2": 3.91, "asymmetry": 0.58}, "H1": {"Vzz_1e21_V_per_m2": 2.75, "asymmetry": 0.02, "isotope": "2H", "quadrupole_coupling_size_MHz": 0.19, "highest_NQR_line_MHz": 0.144}, "H2": {"Vzz_1e21_V_per_m2": 2.74, "asymmetry": 0.04, "isotope": "2H", "quadrupole_coupling_size_MHz": 0.189, "highest_NQR_line_MHz": 0.144}, "H3": {"Vzz_1e21_V_per_m2": 2.75, "asymmetry": 0.05, "isotope": "2H", "quadrupole_coupling_size_MHz": 0.19, "highest_NQR_line_MHz": 0.145}, "H4": {"Vzz_1e21_V_per_m2": 2.68, "asymmetry": 0.03, "isotope": "2H", "quadrupole_coupling_size_MHz": 0.186, "highest_NQR_line_MHz": 0.14}, "H5": {"Vzz_1e21_V_per_m2": 2.89, "asymmetry": 0.04, "isotope": "2H", "quadrupole_coupling_size_MHz": 0.199, "highest_NQR_line_MHz": 0.152}, "H6": {"Vzz_1e21_V_per_m2": 2.69, "asymmetry": 0.03, "isotope": "2H", "quadrupole_coupling_size_MHz": 0.186, "highest_NQR_line_MHz": 0.141}, "H7": {"Vzz_1e21_V_per_m2": 2.74, "asymmetry": 0.04, "isotope": "2H", "quadrupole_coupling_size_MHz": 0.189, "highest_NQR_line_MHz": 0.144}, "H8": {"Vzz_1e21_V_per_m2": 2.69, "asymmetry": 0.04, "isotope": "2H", "quadrupole_coupling_size_MHz": 0.186, "highest_NQR_line_MHz": 0.141}, "H9": {"Vzz_1e21_V_per_m2": 2.9, "asymmetry": 0.02, "isotope": "2H", "quadrupole_coupling_size_MHz": 0.2, "highest_NQR_line_MHz": 0.152}, "H10": {"Vzz_1e21_V_per_m2": 2.78, "asymmetry": 0.05, "isotope": "2H", "quadrupole_coupling_size_MHz": 0.192, "highest_NQR_line_MHz": 0.147}, "O": {"Vzz_1e21_V_per_m2": -17.5, "asymmetry": 0.2, "isotope": "17O", "quadrupole_coupling_size_MHz": 10.9, "highest_NQR_line_MHz": 3.23}, "N1": {"Vzz_1e21_V_per_m2": -6.03, "asymmetry": 0.16, "Vzz_axis": "at 89° to its shortest bond (to C)", "isotope": "14N", "quadrupole_coupling_size_MHz": 2.98, "highest_NQR_line_MHz": 2.36}, "N2": {"Vzz_1e21_V_per_m2": -9.27, "asymmetry": 0.17, "Vzz_axis": "at 59° to its shortest bond (to C)", "isotope": "14N", "quadrupole_coupling_size_MHz": 4.58, "highest_NQR_line_MHz": 3.64}, "N3": {"Vzz_1e21_V_per_m2": -9.27, "asymmetry": 0.16, "Vzz_axis": "at 59° to its shortest bond (to C)", "isotope": "14N", "quadrupole_coupling_size_MHz": 4.58, "highest_NQR_line_MHz": 3.62}, "N4": {"Vzz_1e21_V_per_m2": -7.47, "asymmetry": 0.34, "Vzz_axis": "towards a neighbouring C", "isotope": "14N", "quadrupole_coupling_size_MHz": 3.69, "highest_NQR_line_MHz": 3.08}}}, "ground_state": {"method": "r²SCAN+rVV10", "program": "dft", "energy_above_hull_meV_per_atom": 247, "magnetic_order": "none"}, "notes_on_the_results": {"notes": ["By Löwdin's projections, N2's p orbital along the axis of Vzz holds 1.60 electrons, and the two across it 1.15 each on average; N3's p orbital along the axis of Vzz holds 1.61 electrons, and the two across it 1.15 each on average; N4's p orbital along the axis of Vzz holds 1.49 electrons, and the two across it 1.12 each on average. These counts move charge from anions to cations, so they compare only between sites with like neighbours, and to about 0.03 electron. In our tests such counts followed large changes of a gradient, but not always those of about 10%.", "Where the asymmetry is near 1, Vzz's sign and axis say little.", "The remaining notes are on the crystal's structure and ground state.", "Its volume ends 5% smaller than in the measured structure from which it began. The calculation leaves out thermal and zero-point expansion."]}, "run_times": {"this_property": ["r²SCAN+rVV10 single point with electric field gradients (56 atoms, 72 k-points): 27 s on 16 vCPUs (Intel Xeon).", "r²SCAN+rVV10 single point (56 atoms, 72 k-points): 29 s on 16 vCPUs (Intel Xeon).", "Together these used 15 vCPU-minutes."]}}